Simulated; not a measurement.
{"formula": "Cs2AuBrF8", "space_group": "Immm", "property": "Bader charges", "method": {"name": "r²SCAN, with Bader's analysis of the density", "program": "our DFT code", "known_error": "In our tests on over 100 crystals, our DFT code's and VASP's mean charges of an element differed by 0.01 e in the median, and by about 0.3 e at most, in perchlorates, where our DFT code's match a calculation with all the electrons."}, "notes": ["A Bader charge is not an oxidation state: in a salt it's usually smaller, and in an alloy it also counts how the atoms share the space.", "Our own script averages the atoms' charges, and gives any maximum of the density on a bond between two like atoms of a non-metal or metalloid to those atoms.", "The values leave out spin–orbit coupling.", "The remaining notes are on the crystal's structure and ground state.", "In our tests on compounds of Rh, Ir, Pd, Pt or Au with oxygen or a halogen, the gap in r²SCAN was typically 30 to 50% narrower than HSE06's, which may itself be too wide."], "values": {"mean_charges_e": {"Cs": 0.95, "Au": 1.52, "Br": 1.52, "F": -0.62}, "mean_basin_volumes_Å3": {"Cs": 33.9, "Au": 16.8, "Br": 19.7, "F": 15.3}}, "structure": {"cell": {"a": 5.413, "b": 6.723, "c": 12.59}, "sites": [["Cs", "4i", 0, 0, 0.2179], ["Au", "2b", 0, 0.5, 0.5], ["Br", "2d", 0.5, 0, 0.5], ["F", "4g", 0, 0.2155, 0], ["F", "4j", 0.5, 0, 0.3472], ["F", "8l", 0, 0.3021, 0.3886]], "relaxed_in": "r²SCAN", "starting_structure": "a calculated one, made by putting other elements into a structure from the Materials Project or the Crystallography Open Database and relaxing it with the learned potential PET-OMat"}, "ground_state": {"method": "r²SCAN", "program": "our DFT code", "energy_above_hull_meV_per_atom": 0, "magnetic_order": "none"}, "run_times": {"this_property": ["Our DFT code, r²SCAN single point with Bader charges (12 atoms, 160 k-points): 40 s on 4 vCPUs (Intel Xeon)."]}}